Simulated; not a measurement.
{"formula": "FeNi4Rh4", "space_group": "I4/mmm", "property": "orbital make-up of the electronic states", "method": {"name": "r²SCAN, with Löwdin's projections of the states", "program": "our DFT code", "known_error": "In our tests on 61 crystals, our DFT code and VASP agreed within 0.05 eV on a centre and 1 point on a share nine times in ten, but another choice of orbitals often changes a share by 10 to 60% of itself, and typically moves a centre by 0.1 eV, or by 0.3 for an early metal's d and 0.7 for a metal's p."}, "notes": ["Our DFT code projects the states on free atoms' orbitals, made orthogonal by Löwdin's method, and our own script averages over energy, so counts and shares are approximate.", "A shell's centre is the mean energy of the middle 80% of its filled states, over all its element's atoms, and its marks are the means around their 10% and 90% points. Its count includes its share of the bonds, so a formally empty shell has one too.", "Energies are from the Fermi level, and states are counted down to −12 eV. A shell may have gaps between its marks, so its centre is a mean and needn't be a level. Weight in a distant band can pull a mark far out, and the centre too.", "Densities of states are of both spins, and are converged to about 5%, except beside narrow peaks and in dips. Those at the Fermi level are averaged over about 0.1 eV, so beside a steep edge they take in its tail.", "The rest of the states lies in shells that aren't named, such as most elements' outer s, or in no orbital, as between the atoms. Most metals' empty p shells aren't projected on, so their neighbours' counts and shares take in part of that weight.", "The remaining notes are on the crystal's structure and ground state.", "r²SCAN puts the magnetic metals Cr, Fe and Co too low in energy beside many of their compounds, so one that has been made can seem unstable, most of all where that element is among its competing phases.", "r²SCAN can give a metal moments that are too large, or that the real one lacks, and can choose the wrong order."], "caution": "The crystal's structure or ground state is in some doubt; see the notes after the results.", "values": {"filled_shells": {"Fe 3d": {"electrons_per_atom": 6.5, "centre_eV": -3.34, "lower_mark_eV": -5.3, "upper_mark_eV": -0.9}, "Ni 3d": {"electrons_per_atom": 8.8, "centre_eV": -2.08, "lower_mark_eV": -4.1, "upper_mark_eV": -0.6}, "Rh 4d": {"electrons_per_atom": 8.3, "centre_eV": -3.03, "lower_mark_eV": -5.3, "upper_mark_eV": -0.6}}, "states_at_the_fermi_level_per_eV_per_atom": 1.0, "mean_states_per_eV_per_atom_in_ranges_from_the_fermi_level": {"−1.5 to 0 eV": 1.67, "−0.3 to 0 eV": 1.28, "0 to 0.3 eV": 0.88, "0 to 1.5 eV": 0.83}, "shares_at_the_fermi_level_percent": {"Rh 4d": 45, "Ni 3d": 42, "Fe 3d": 6, "the rest": 7}, "states_at_the_fermi_level_per_eV_per_atom_of_its_element": {"Fe 3d": 0.58, "Ni 3d": 0.94, "Rh 4d": 1.02}}, "structure": {"cell": {"a": 7.858, "c": 3.609}, "sites": [["Fe", "2a", 0, 0, 0], ["Ni", "8i", 0.3405, 0, 0], ["Rh", "8h", 0.3333, 0.3333, 0]], "relaxed_in": "r²SCAN", "starting_structure": "a calculated one from the Alexandria database"}, "ground_state": {"method": "r²SCAN", "program": "our DFT code", "energy_above_hull_meV_per_atom": 51, "magnetic_order": "ferromagnetic"}, "notes_on_the_results": {"notes": ["Within 1.5 eV of the Fermi level the density of states, per eV and atom and averaged over about 0.1 eV, is highest (2.27) at −1.40 eV. Within 1.5 eV of the Fermi level it is lowest (0.68) at the upper end of that range.", "The remaining notes are on the crystal's structure and ground state.", "The ground state leaves out spin–orbit coupling, which is strong on Rh, and can change or remove the moments, and with them the order and any gap."]}, "run_times": {"this_property": ["Our DFT code, r²SCAN single point with density of states (9 atoms, 11×11×11 k-mesh, 20×20×20 k-mesh for the density of states, spin-polarised): 89 s on 16 vCPUs (AMD EPYC)."]}}